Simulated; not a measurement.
{"formula": "Pd8AgSb2", "space_group": "Immm", "property": "Mössbauer parameters", "of": {"nucleus": "121Sb"}, "method": {"name": "r²SCAN", "program": "dft", "known_error": "In our tests its isomer shifts missed 16 measured ones by 0.5 mm/s on average, and its quadrupole couplings missed 83 measured ones of various elements, three of them Sb's, by 10% in the median."}, "notes": ["The parameters are for atoms at rest. Velocities are for the γ ray of 37.13 keV. The coupling is eQVzz, for the ground level's tabulated quadrupole moment Q of −543 mb (Stone, IAEA, INDC(NDS)-0833, 2021).", "The isomer shift is against InSb, from the density at the nucleus by a straight line that is fitted to the measured shifts of 16 sites. In our tests that line put InSb itself at +0.47 mm/s, and not at zero. How well it ranks similar crystals hasn't been tested.", "Spin–orbit coupling is left out, which can move the gradients at and beside Sb. In our tests it moved some heavy elements' by next to nothing, and Bi's in Bi₂Se₃ by over half."], "caution": "Some of these results are doubtful; see the notes after them.", "values": {"sites": {"Sb": {"isomer_shift_mm_per_s": 1.82, "quadrupole_coupling_mm_per_s": -0.95, "Vzz_1e21_V_per_m2": 2.17, "asymmetry": 0.79, "Vzz_axis": "along c"}}}, "structure": {"cell": {"a": 4.168, "b": 7.326, "c": 11.969}, "sites": [["Pd", "4g", 0, 0.294, 0], ["Pd", "4i", 0, 0, 0.1506], ["Pd", "8l", 0, 0.2286, 0.3391], ["Ag", "2b", 0, 0.5, 0.5], ["Sb", "4j", 0.5, 0, 0.315]], "relaxed_in": "r²SCAN", "starting_structure": "a calculated one from the Alexandria database"}, "ground_state": {"method": "r²SCAN", "program": "dft", "energy_above_hull_meV_per_atom": 11, "magnetic_order": "none"}, "notes_on_the_results": {"notes": ["At Sb, a coarser mesh of k-points changes the quadrupole coupling by 0.08 mm/s.", "By Löwdin's projections, Sb's valence shell holds 1.54 s and 3.24 p electrons, of which the p orbital along the axis of Vzz holds 1.06 electrons, and the two across it 1.09 each on average. These counts move charge from anions to cations, so they compare only between sites with like neighbours, and to about 0.03 electron. In our tests an imbalance of under 0.2 electron followed the gradient poorly. In a few test crystals an s electron was worth about −19 mm/s of shift, and a p electron +1."]}, "run_times": {"this_property": ["r²SCAN single point with electric field gradients (11 atoms, 1,080 k-points): 18 s on 16 vCPUs (AMD EPYC).", "r²SCAN single point with electric field gradients (11 atoms, 540 k-points): 30 s on 4 vCPUs (AMD EPYC).", "r²SCAN single point (11 atoms, 540 k-points): 46 s on 4 vCPUs (AMD EPYC).", "Together these used 9.9 vCPU-minutes."]}}